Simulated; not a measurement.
{"formula": "GeAsS", "space_group": "Pnna", "property": "point defect", "of": {"defect": "interstitial H"}, "method": {"name": "DD-RSH-CAM supercell at one k-point, with the atoms held where r²SCAN+rVV10 left them after a search in PBEsol, and corrected for its size", "program": "VASP 6.6.1, with our DFT code for the band gap and the permittivities, and pydefect 0.10.1 for the correction", "known_error": "Hydrogen's levels were 0.13 eV from measured ones on average in eight semiconductors."}, "notes": ["Charges from +1 to −1 were calculated, in a supercell of 48 atoms whose images lie 10.0 Å apart. There, at one mean-value k-point, away from Γ, VASP relaxed 14 defect structures with PBEsol, and then, with r²SCAN+rVV10, the best at each charge that the defect held. A relaxation stops, often at its first step in the second functional, once it is predicted to gain under 4 meV more in the first or 8 meV in the second, and that gain is counted. One that runs out of steps may have up to 50 meV left. The size correction (after Kumagai and Oba) uses a static permittivity of 6.8 to 12.2 by axis.", "Only its likeliest places were calculated, so a lower one may have been missed. Only the nearest neighbours are listed, so longer bonds may be left out.", "The remaining notes are on the crystal's structure and ground state.", "The gap in r²SCAN+rVV10 is typically 20 to 30% too narrow, by our tests."], "values": {"host_band_gap_eV": 2.83, "stable_charges": [1, -1], "transition_levels": [{"charges": "+1/-1", "above_valence_band_eV": 2.01, "below_conduction_band_eV": 0.82}]}, "structure": {"cell": {"a": 4.981, "b": 10.004, "c": 11.635}, "sites": [["Ge", "4c", 0.25, 0, 0.2373], ["Ge", "4d", 0.6909, 0.25, 0.25], ["As", "8e", 0.0814, 0.5897, 0.8751], ["S", "8e", 0.0743, 0.651, 0.3811]], "relaxed_in": "r²SCAN+rVV10", "starting_structure": "a guess, made by putting other elements into another crystal's structure, and relaxing or resizing it with learned potentials"}, "ground_state": {"method": "r²SCAN+rVV10", "program": "our DFT code", "energy_above_hull_meV_per_atom": 0, "magnetic_order": "none"}, "notes_on_the_results": {"notes": ["VASP then ran DD-RSH-CAM on three of the defect's structures and on the perfect cell, with the atoms held. Those are the states that were stable in r²SCAN or might become so, and the hybrid hasn't tested any other charge. The valence-band top is the perfect cell's highest level, moved by r²SCAN's step from its k-point to the true top, and the gap of 2.8 eV is DD-RSH-CAM's by our DFT code. DD-RSH-CAM's share of exact exchange falls from 100% at short range to 13% at long range, which is the inverse of the crystal's electronic permittivity, and is half way between at 0.4 Å.", "As the Fermi level rises through the gap, the defect's charge goes from +1 to −1. (+1/−1) lies 2.01 eV above the valence-band top and 0.82 eV below the conduction-band bottom. It takes more than one electron at once (negative U), and there the charge 0 lies 0.51 eV higher.", "Counting from the valence-band top, the study from r²SCAN+rVV10's energies, in HSE06's gap of 2.6 eV, has (+1/−1) at 1.76 eV. That puts (+1/−1) 0.83 eV below HSE06's conduction-band bottom.", "At a charge of +1, it has 1 S at 1.39 Å. At a charge of −1, it has 1 Ge at 1.54 Å, and one Ge atom has moved 1.2 Å towards it."]}, "run_times": {"this_property": ["Our DFT code, r²SCAN DFPT permittivity and Born charges with their ground state (24 atoms, 36 k-points, further k-points of its own for the field's response): 81 s on 16 vCPUs (AMD EPYC).", "Our DFT code, RPA@r²SCAN dielectric matrix at one q-point with its ground state (24 atoms, 2 k-points, 2,419 empty bands, 100 eV screening cutoff): 2.1 min on 16 vCPUs (AMD EPYC).", "Our DFT code, DD-RSH-CAM single point (24 atoms, 20 k-points): 3.3 min on 32 vCPUs (AMD EPYC).", "Our DFT code, DD-RSH-CAM's screened stand-in single point with band energies (24 atoms, 20 k-points, bands at 5 k-points): 4.4 min on 32 vCPUs (AMD EPYC).", "Our DFT code, r²SCAN single point (24 atoms, 16 k-points): 14 s on 4 vCPUs (AMD EPYC).", "Our DFT code, r²SCAN single point (24 atoms, 72 k-points): 11 s on 16 vCPUs (AMD EPYC).", "Our DFT code, r²SCAN single point with band energies, 3 runs (24 atoms, 16 k-points): from 9 s (bands at 20 k-points) to 19 s (bands at 53 k-points) on 16 vCPUs (AMD EPYC), summing to 42 s.", "Our DFT code, r²SCAN single point with band energies, 2 runs (24 atoms): 21 s (16 k-points, bands at 10 k-points) and 26 s (32 k-points, bands at 4 k-points) on 4 vCPUs (AMD EPYC).", "Our DFT code, HSE06 single point with band energies (24 atoms, 20 k-points, bands at 5 k-points): 3.6 min on 32 vCPUs (AMD EPYC).", "Our DFT code, r²SCAN DFPT Γ-point phonons, permittivity and Born charges with their ground state (24 atoms, 36 k-points, further k-points of its own for the field's response): 3.0 min on 16 vCPUs (AMD EPYC).", "pydefect, finite-size charge corrections, 16 runs: 2 to 3 s each on 4 vCPUs (AMD EPYC), summing to 36 s.", "Its runs, timed or not, include those on the perfect crystal, and the semilocal search for the defect's structures."]}}